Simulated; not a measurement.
{"formula": "Cr2IrB2", "space_group": "Immm", "property": "magnetocrystalline anisotropy and orbital moments", "method": {"name": "r²SCAN with spin–orbit coupling, in the projected form, by second variation, summed by tetrahedra", "program": "dft", "known_error": "On 20 ferromagnetic metals in our tests, given their measured structures and orders, it had the measured easy direction for 16 and the anisotropy constant within a factor of two for 10, but another order can reverse its sign. r²SCAN has no unique form for spins that can tilt. On 60 random magnets with small cells, in the DFT code but with smearing, older PAW data and coarser k-meshes, the spin–orbit part in its multicollinear form, which we trust less, differed from the projected form's by a median of 21%, and had the other sign for 6. In the projected form, second variation came within 10% of self-consistent runs for 56 of the 58 of those that had both."}, "notes": ["With so heavy an element, second variation can be a third off a self-consistent result.", "The anisotropy is for 0 K, and includes the dipolar energy. We haven't tested the orbital moments against measurements.", "The remaining notes are on the crystal's structure and ground state.", "r²SCAN puts the magnetic metals Cr, Fe and Co too low in energy beside many of their compounds, so one that has been made can seem unstable, most of all where that element is among its competing phases.", "r²SCAN can give a metal moments that are too large, or that the real one lacks, and can choose the wrong order.", "r²SCAN's large moments on Cr made several metals' volumes over 5% too large in our tests."], "values": {"anisotropy_constant_MJ_per_m3": 10.1, "anisotropy_energy_meV_per_magnetic_atom": 1.7, "easy_axis": "a", "hard_axis": "c", "direction_is_clear_of_the_k_point_error": true, "orbital_moments_μB": {"spins along a": {"Cr": 0.056, "Ir": 0.024, "B": -0.002}, "spins along b": {"Cr": 0.015, "Ir": -0.013, "B": -0.005}}}, "structure": {"cell": {"a": 3.355, "b": 4.532, "c": 6.952}, "sites": [["Cr", "4i", 0, 0, 0.2966], ["Ir", "2b", 0, 0.5, 0.5], ["B", "4g", 0, 0.3079, 0]], "relaxed_in": "r²SCAN", "starting_structure": "a guess, made by putting other elements into a known structure and scaling its cell"}, "ground_state": {"method": "r²SCAN", "program": "dft", "energy_above_hull_meV_per_atom": 100, "magnetic_order": "antiferromagnetic"}, "notes_on_the_results": {"notes": ["In the calculated order, spins are parallel out to 2.83 Å, and opposed in all of the Cr–Cr pairs at 2.89 Å and in none at 3.35 Å. The real crystal's pattern can be another.", "Spin–orbit coupling is added to the collinear state by second variation. In r²SCAN the spin moments within atomic spheres are Cr ±2.56, Ir ±0.05, B ±0.04 μB.", "The easiest direction is a. Spins along b cost 1.67 meV per magnetic atom more, and along c, the hardest, 3.30. The barrier between the first two is K = 10.14 MJ/m³, to within about 0.37 from the k-points and how they are summed.", "In meV per magnetic atom, the energy along b less that along a is made of +1.51 from spin–orbit coupling in second variation with smearing, +0.10 from removing the smearing and +0.05 from the dipolar fields between the atoms (without a sample's shape). Half the change in each element's spin–orbit energy is Cr −0.35, Ir +1.78, B +0.00. That splits what two elements cause together equally between them, and would add up to the first part if second order were exact.", "Orbital moments are means over a site's atoms, projected on orthogonalised (Löwdin) atomic orbitals, in second variation, and positive where parallel to the atom's spin.", "The dipolar part is summed over the spin density of the run without spin–orbit coupling. It leaves out each atom's field on itself, taking an atom to be all the points that lie nearest to it.", "In its projected form, r²SCAN sees the spin density only along the direction that is being tested, so a tilt of the spins away from that direction has no exchange field.", "The finest k-mesh has 11,664 points. The directions' energies are summed on it by tetrahedra, which have no smearing but converge more slowly with the k-mesh. The density, the spin and orbital moments and the elements' shares have a Gaussian smearing of 0.1 eV. The PAW data and the cutoff, of 627 eV, are the defaults of the DFT code.", "The remaining notes are on the crystal's structure and ground state.", "Another structure of this formula, one from the Materials Project in space group Cmcm, lies 98 meV per atom below the crystal."]}, "run_times": {"this_property": ["r²SCAN single point (10 atoms, 432 k-points, spin-polarised): 39 s on 4 vCPUs (Intel Xeon).", "NumPy and SciPy, dipolar sum over the spin density: 6 s on 4 vCPUs (Intel Xeon).", "r²SCAN single point with force-theorem magnetic anisotropy, continued from the converged state, 2 runs (10 atoms, 432 k-points, spin-polarised): 7.7 min (3,456-point k-mesh for the non-self-consistent bands) and 15 min (11,664-point k-mesh for the non-self-consistent bands) on 4 vCPUs (Intel Xeon).", "Together these used 93 vCPU-minutes."]}}